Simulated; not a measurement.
{"formula": "ScHfCuZn", "space_group": "P4mm", "property": "orbital make-up of the electronic states", "method": {"name": "r²SCAN, with Löwdin's projections of the states", "program": "our DFT code", "known_error": "In our tests on 61 crystals, our DFT code and VASP agreed within 0.05 eV on a centre and 1 point on a share nine times in ten, but another choice of orbitals often changes a share by 10 to 60% of itself, and typically moves a centre by 0.1 eV, or by 0.3 for an early metal's d and 0.7 for a metal's p."}, "notes": ["Our DFT code projects the states on free atoms' orbitals, made orthogonal by Löwdin's method, and our own script averages over energy, so counts and shares are approximate.", "A shell's centre is the mean energy of the middle 80% of its filled states, over all its element's atoms, and its marks are the means around their 10% and 90% points. Its count includes its share of the bonds, so a formally empty shell has one too.", "In our tests against measurement (in arXiv:1505.05245 and arXiv:2007.11150), r²SCAN put the d states of Zn and Cd 1.6 to 3.2 eV too high.", "Energies are from the Fermi level, and states are counted down to −12 eV, or −17 for Sc 3d, Hf 5d and Zn 3d. A shell may have gaps between its marks, so its centre is a mean and needn't be a level. Weight in a distant band can pull a mark far out, and the centre too.", "Densities of states are of both spins, and are converged to about 5%, except beside narrow peaks and in dips. Those at the Fermi level are averaged over about 0.1 eV, so beside a steep edge they take in its tail.", "The rest of the states lies in shells that aren't named, such as most elements' outer s, or in no orbital, as between the atoms. Most metals' empty p shells aren't projected on, so their neighbours' counts and shares take in part of that weight.", "The d shell of Sc is wide enough to take in part of the neighbours' states, so its weight in the filled states and at the Fermi level can be too high.", "These states are calculated without spin–orbit coupling, which would split Hf 5d."], "values": {"filled_shells": {"Sc 3d": {"electrons_per_atom": 2.0, "centre_eV": -1.82, "lower_mark_eV": -4.5, "upper_mark_eV": -0.2}, "Hf 5d": {"electrons_per_atom": 3.4, "centre_eV": -2.1, "lower_mark_eV": -4.9, "upper_mark_eV": -0.3}, "Cu 3d": {"electrons_per_atom": 9.6, "centre_eV": -3.49, "lower_mark_eV": -4.0, "upper_mark_eV": -2.7}, "Zn 3d": {"electrons_per_atom": 9.9, "centre_eV": -7.31, "lower_mark_eV": -7.5, "upper_mark_eV": -7.1}}, "states_at_the_fermi_level_per_eV_per_atom": 0.84, "mean_states_per_eV_per_atom_in_ranges_from_the_fermi_level": {"−1.5 to 0 eV": 0.66, "−0.3 to 0 eV": 0.77, "0 to 0.3 eV": 1.1, "0 to 1.5 eV": 0.77}, "shares_at_the_fermi_level_percent": {"Hf 5d": 38, "Sc 3d": 37, "Cu 3d": 7, "Zn 3d": 1, "the rest": 18}, "states_at_the_fermi_level_per_eV_per_atom_of_its_element": {"Sc 3d": 1.24, "Hf 5d": 1.27, "Cu 3d": 0.23, "Zn 3d": 0.02}}, "structure": {"cell": {"a": 3.231, "c": 6.697}, "sites": [["Sc", "1a", 0, 0, 0], ["Hf", "1a", 0, 0, 0.4842], ["Cu", "1b", 0.5, 0.5, 0.2471], ["Zn", "1b", 0.5, 0.5, 0.7384]], "relaxed_in": "r²SCAN", "starting_structure": "a calculated one from the Alexandria database"}, "ground_state": {"method": "r²SCAN", "program": "our DFT code", "energy_above_hull_meV_per_atom": 59, "magnetic_order": "none"}, "notes_on_the_results": {"notes": ["Within 1.5 eV of the Fermi level the density of states, per eV and atom and averaged over about 0.1 eV, is highest (1.20) at +0.10 eV. It stays above half of that from −0.53 to +0.47 eV. Within 1.5 eV of the Fermi level it is lowest (0.20) at +0.65 eV."]}, "run_times": {"this_property": ["Our DFT code, r²SCAN single point with density of states (4 atoms, 726 k-points, 4,000-point k-mesh for the density of states): 41 s on 4 vCPUs (AMD EPYC)."]}}